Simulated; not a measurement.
{"material": "amorphous SiO₂/largely crystalline HfO₂ with an oxide layer of 50% La and 50% Ta", "family": "dipole layers between amorphous silica and largely crystalline hafnia", "design": {"dopant": "La", "codopant": "Ta", "share": 50}, "added_cations_1e14_per_cm2": {"La": 3.63, "Ta": 3.63}, "method": "Learned potentials made this structure. NEP89 quenched the two films, and PET-MAD relaxed them, and then, with every mass set to 25 u, melted the middle of the stack at 5000 K, held it at 3200 K for 4.5 ps, cooled it to 1400 K in 9 ps and then to 100 K, and relaxed it. r²SCAN at 500 eV (PAW, Γ point, dipole correction) then relaxed it for up to 12 steps, towards 0.12 eV/Å. Atoms tagged 0 stayed where the potentials put them, and those tagged 2 moved as one body. The undoped stacks' and crystalline oxides' values were calculated beforehand in the DFT code, with the same PAW files. A threshold shift is the vacuum step of a blank, which is the same stack with a layer of HfO₂, less this stack's.", "check_against_measurements": "This method missed its check: for six elements, differences between mean shifts were 0.32 V off, where 0.25 was allowed and predicting no change gives 0.44. That supports a large change's direction, and not its size. The other quantities are unchecked.", "limits": "There is no silicon channel, gate metal or fixed charge, and the layer was put at the interface by hand. The potentials have no explicit long-range electrostatics. PET-MAD's energies favour large dipoles more than r²SCAN's do, so it probably exaggerates differences between layers. The slab's free faces can set its gap. The melt's height is fixed by an assumed volume for each oxide, which the added thickness mostly repeats.", "note": "This is one small glass. Its step scatters from glass to glass by 0.6 to 1.2 V, depending on the layer, so only the mean of many is a prediction. A state's shares are as the DFT code divides it among the atoms, and another division would give other shares.", "zero_of_the_shifts": "The blank only adds HfO₂ to HfO₂, which should shift nothing, yet its vacuum step lies 0.26 ± 0.05 V from that of the stack with no layer, for an unknown cause. So the zero of these shifts is unsure by about that much, and those from the blank were mostly more negative than the measured ones.", "threshold_shift_of_all_cells_V": {"mean": -0.384, "standard_error": 0.066, "cells": 128, "mean_from_the_stack_with_no_layer": -0.119}, "r2SCAN": {"vacuum_step_hafnia_less_silica_eV": -1.708, "slab_gap_eV": 3.897, "highest_filled_state_shares": {"O": 0.95, "Si": 0.03, "Hf": 0.0, "Ta": 0.0, "La": 0.02}, "lowest_empty_state_shares": {"O": 0.38, "Si": 0.0, "Hf": 0.13, "Ta": 0.43, "La": 0.06}, "threshold_shift_V": 0.1, "largest_force_left_eV_per_angstrom": 0.084, "dopants": {"La": {"effective_coordination_number": 5.37, "oxygen_bond_angstrom": 2.432, "share_of_its_oxygens_on_Si": 0.32, "share_of_its_oxygens_on_Hf": 0.45}, "Ta": {"effective_coordination_number": 5.2, "oxygen_bond_angstrom": 1.958, "share_of_its_oxygens_on_Si": 0.05, "share_of_its_oxygens_on_Hf": 0.7}}, "Si_O_Si_bridges": 45, "oxygens_on_one_Si": 6, "O_O_bonds": 0}, "structure_from_the_learned_potentials": {"cell_angstrom": [10.5, 10.5, 30.0], "elements": "O O O Si O Si O Si O O O Si Si O Si O Si O O Si O O O Si Si O O O Si Si O Si O Si O Si O Si O Si O O Si O Si O O O O Si O O O O O O O O O O Si O Si O Si O O O O O Si O Hf Hf O Hf O O O O O O Hf O Hf Hf O Hf O Hf O O O O O Hf Hf Hf O O Hf O Hf O O O O Hf Hf O O O Hf O O O Hf O O Hf O O O Hf O O O O O O Hf O Hf O O O Hf O O Hf O O Hf O Ta O O La O La O O O O O O O La La O O O Ta Ta O O Ta O", "tags": "111010011010001111101001000000111001010101100100101101010011110010001110222112122122121111221112111212121121212122121122212221212111212212121221111111111111111111111111", "positions_angstrom": [[2.538, 5.811, 10.184], [4.559, 2.163, 11.413], [4.752, 0.02, 9.994], [3.048, 6.274, 8.702], [6.601, 5.541, 12.237], [3.704, 4.766, 6.237], [3.866, 1.414, 7.747], [4.945, 0.571, 11.481], [0.948, 9.968, 12.641], [5.513, 8.206, 5.622], [7.068, 3.044, 11.731], [8.765, 9.824, 6.555], [5.03, 0.634, 8.564], [2.208, 0.648, 5.798], [2.257, 0.124, 11.924], [6.483, 0.541, 11.954], [5.61, 6.834, 9.278], [9.34, 8.569, 12.653], [8.365, 1.553, 10.092], [8.962, 6.721, 6.746], [4.126, 6.609, 12.081], [8.94, 5.704, 8.026], [10.147, 10.12, 5.71], [2.781, 5.78, 11.787], [7.987, 1.631, 8.541], [7.657, 6.452, 5.775], [0.04, 3.918, 9.183], [5.44, 9.821, 7.673], [5.764, 9.775, 6.066], [8.961, 4.293, 8.822], [3.8, 10.233, 12.31], [5.177, 8.298, 14.707], [0.423, 1.459, 9.318], [3.611, 1.467, 6.147], [2.461, 5.691, 5.634], [5.719, 6.91, 12.09], [8.666, 0.412, 7.745], [7.751, 1.54, 11.58], [1.766, 6.825, 7.881], [0.797, 10.398, 9.347], [6.324, 6.992, 7.82], [8.238, 4.627, 10.204], [3.093, 2.799, 11.486], [6.371, 1.542, 8.614], [6.106, 6.777, 6.214], [9.001, 0.746, 12.319], [8.414, 3.063, 7.892], [5.112, 5.533, 5.811], [2.113, 10.318, 10.332], [1.471, 6.856, 6.272], [6.104, 7.612, 10.637], [10.145, 9.699, 10.306], [4.819, 0.511, 5.47], [3.076, 4.204, 12.288], [8.879, 8.308, 7.151], [5.769, 5.215, 9.844], [3.632, 4.993, 7.857], [3.628, 3.132, 5.824], [1.538, 6.156, 12.734], [0.195, 3.141, 11.647], [9.854, 9.878, 11.924], [5.997, 7.794, 13.387], [1.202, 9.896, 6.217], [1.726, 8.403, 5.737], [6.853, 4.534, 10.996], [1.096, 9.805, 7.821], [4.09, 7.516, 8.9], [7.354, 10.024, 5.738], [7.219, 2.1, 15.286], [2.349, 2.96, 10.081], [0.697, 2.85, 10.146], [10.402, 6.494, 6.004], [4.067, 9.445, 24.096], [9.323, 9.44, 24.108], [5.213, 0.692, 24.53], [2.831, 9.459, 20.308], [1.506, 7.734, 20.864], [0.287, 2.44, 22.711], [9.836, 6.018, 18.767], [5.539, 5.944, 22.711], [5.209, 4.194, 24.525], [3.756, 1.958, 14.951], [4.063, 5.941, 24.095], [8.069, 2.44, 22.525], [5.902, 0.58, 18.696], [1.404, 0.692, 22.993], [2.557, 2.567, 18.591], [0.35, 7.712, 19.159], [9.772, 2.809, 15.068], [8.461, 5.814, 20.365], [0.29, 9.441, 22.713], [8.065, 5.943, 22.524], [2.112, 0.835, 20.798], [9.395, 7.734, 20.585], [5.252, 2.241, 19.903], [1.399, 7.69, 22.989], [3.401, 2.669, 20.397], [2.532, 5.898, 20.384], [6.836, 7.418, 20.908], [2.773, 0.696, 24.468], [7.868, 8.96, 16.897], [10.466, 7.686, 24.523], [9.592, 5.367, 16.869], [5.209, 7.692, 24.526], [1.877, 6.406, 18.569], [6.854, 0.581, 20.826], [8.027, 0.692, 24.486], [5.508, 6.177, 19.998], [4.064, 2.441, 24.098], [4.676, 1.592, 17.248], [2.812, 5.938, 22.506], [1.428, 9.492, 18.774], [1.4, 4.19, 22.99], [2.818, 9.452, 22.508], [1.639, 4.073, 20.839], [5.544, 9.445, 22.716], [7.415, 2.598, 20.365], [6.681, 4.459, 20.907], [2.77, 4.193, 24.464], [9.321, 2.437, 24.107], [0.284, 5.939, 22.707], [9.532, 8.966, 18.221], [8.024, 7.692, 24.481], [6.655, 4.192, 23.007], [10.466, 4.189, 24.525], [9.418, 0.646, 20.321], [2.817, 2.439, 22.507], [7.115, 9.339, 18.832], [2.77, 7.694, 24.458], [9.972, 3.545, 17.597], [8.332, 9.542, 20.42], [7.186, 5.822, 18.796], [9.318, 5.938, 24.107], [8.282, 6.949, 16.592], [8.023, 4.191, 24.481], [8.073, 9.449, 22.525], [5.537, 1.121, 15.425], [10.47, 0.689, 24.528], [4.321, 10.094, 19.315], [6.659, 0.693, 23.01], [3.967, 7.426, 20.366], [5.543, 2.442, 22.717], [6.654, 7.693, 23.008], [9.074, 3.843, 20.337], [6.455, 5.955, 16.811], [6.592, 0.018, 16.786], [2.258, 3.863, 16.05], [0.39, 7.801, 14.109], [1.21, 8.337, 16.359], [0.182, 2.318, 19.469], [7.496, 2.133, 18.45], [0.238, 5.726, 15.295], [2.225, 1.708, 12.372], [3.71, 7.69, 14.913], [4.938, 6.306, 18.005], [1.643, 0.796, 16.477], [5.254, 5.213, 15.693], [3.058, 6.149, 16.435], [0.849, 3.784, 13.749], [6.139, 7.859, 16.03], [7.809, 4.443, 16.519], [5.236, 9.894, 14.604], [2.89, 2.21, 16.624], [8.657, 2.463, 16.489], [9.46, 9.438, 15.699], [4.096, 4.665, 20.221], [0.379, 9.901, 16.982], [9.609, 0.969, 17.274]]}, "structure_after_r2SCAN": {"cell_angstrom": [10.5, 10.5, 30.0], "elements": "O O O Si O Si O Si O O O Si Si O Si O Si O O Si O O O Si Si O O O Si Si O Si O Si O Si O Si O Si O O Si O Si O O O O Si O O O O O O O O O O Si O Si O Si O O O O O Si O Hf Hf O Hf O O O O O O Hf O Hf Hf O Hf O Hf O O O O O Hf Hf Hf O O Hf O Hf O O O O Hf Hf O O O Hf O O O Hf O O Hf O O O Hf O O O O O O Hf O Hf O O O Hf O O Hf O O Hf O Ta O O La O La O O O O O O O La La O O O Ta Ta O O Ta O", "tags": "111010011010001111101001000000111001010101100100101101010011110010001110222112122122121111221112111212121121212122121122212221212111212212121221111111111111111111111111", "positions_angstrom": [[2.553, 5.827, 10.186], [4.578, 2.163, 11.368], [4.753, 0.006, 9.986], [3.048, 6.274, 8.702], [6.68, 5.598, 12.22], [3.704, 4.766, 6.237], [3.866, 1.414, 7.747], [4.951, 0.571, 11.468], [0.937, 10.02, 12.614], [5.513, 8.206, 5.622], [7.068, 3.072, 11.733], [8.765, 9.824, 6.555], [5.03, 0.634, 8.564], [2.208, 0.648, 5.798], [2.265, 0.152, 11.906], [6.496, 0.558, 11.914], [5.61, 6.839, 9.269], [9.327, 8.608, 12.592], [8.381, 1.584, 10.087], [8.962, 6.721, 6.746], [4.204, 6.633, 12.054], [8.94, 5.704, 8.026], [10.147, 10.12, 5.71], [2.854, 5.812, 11.774], [7.987, 1.631, 8.541], [7.657, 6.452, 5.775], [0.04, 3.918, 9.183], [5.44, 9.821, 7.673], [5.764, 9.775, 6.066], [8.961, 4.293, 8.822], [3.8, 10.241, 12.296], [5.305, 8.464, 14.595], [0.455, 1.477, 9.286], [3.611, 1.467, 6.147], [2.461, 5.691, 5.634], [5.791, 6.96, 12.047], [8.666, 0.412, 7.745], [7.754, 1.57, 11.568], [1.766, 6.825, 7.881], [0.808, 10.414, 9.334], [6.324, 6.992, 7.82], [8.247, 4.635, 10.203], [3.123, 2.817, 11.456], [6.371, 1.542, 8.614], [6.106, 6.777, 6.214], [9.002, 0.787, 12.314], [8.414, 3.063, 7.892], [5.112, 5.533, 5.811], [2.12, 10.33, 10.32], [1.471, 6.856, 6.272], [6.151, 7.64, 10.585], [10.141, 9.743, 10.284], [4.819, 0.511, 5.47], [3.145, 4.23, 12.243], [8.879, 8.308, 7.151], [5.763, 5.226, 9.858], [3.632, 4.993, 7.857], [3.628, 3.132, 5.824], [1.626, 6.201, 12.732], [0.229, 3.139, 11.625], [9.849, 9.929, 11.895], [6.102, 7.91, 13.284], [1.202, 9.896, 6.217], [1.726, 8.403, 5.737], [6.866, 4.559, 10.996], [1.096, 9.805, 7.821], [4.09, 7.516, 8.9], [7.354, 10.024, 5.738], [7.307, 2.293, 15.143], [2.374, 2.98, 10.055], [0.726, 2.857, 10.124], [10.402, 6.494, 6.004], [4.186, 9.608, 23.974], [9.443, 9.603, 23.986], [5.333, 0.855, 24.408], [2.938, 9.62, 20.175], [1.613, 7.889, 20.746], [0.406, 2.603, 22.589], [9.957, 6.151, 18.694], [5.658, 6.107, 22.588], [5.329, 4.358, 24.403], [3.853, 2.07, 14.823], [4.182, 6.105, 23.973], [8.189, 2.603, 22.403], [6.016, 0.731, 18.567], [1.524, 0.855, 22.871], [2.672, 2.691, 18.484], [0.452, 7.868, 19.047], [9.863, 2.946, 15.01], [8.561, 5.976, 20.255], [0.409, 9.605, 22.59], [8.184, 6.107, 22.402], [2.224, 0.994, 20.684], [9.504, 7.9, 20.472], [5.364, 2.404, 19.778], [1.519, 7.854, 22.867], [3.519, 2.835, 20.268], [2.64, 6.062, 20.259], [6.945, 7.581, 20.786], [2.893, 0.86, 24.346], [7.991, 9.127, 16.763], [10.586, 7.85, 24.401], [9.668, 5.487, 16.814], [5.328, 7.856, 24.404], [1.984, 6.569, 18.448], [6.97, 0.743, 20.7], [8.147, 0.856, 24.364], [5.61, 6.352, 19.851], [4.183, 2.605, 23.975], [4.802, 1.755, 17.124], [2.932, 6.102, 22.384], [1.548, 9.639, 18.645], [1.52, 4.353, 22.868], [2.938, 9.616, 22.386], [1.755, 4.237, 20.718], [5.664, 9.608, 22.594], [7.499, 2.771, 20.246], [6.78, 4.637, 20.784], [2.889, 4.356, 24.342], [9.441, 2.601, 23.985], [0.404, 6.102, 22.585], [9.66, 9.099, 18.074], [8.143, 7.856, 24.359], [6.774, 4.356, 22.885], [10.586, 4.352, 24.403], [9.558, 0.762, 20.208], [2.936, 2.603, 22.385], [7.242, 9.501, 18.696], [2.89, 7.857, 24.336], [10.025, 3.659, 17.524], [8.436, 9.691, 20.298], [7.301, 5.994, 18.674], [9.438, 6.101, 23.984], [8.408, 7.096, 16.475], [8.143, 4.354, 24.359], [8.193, 9.613, 22.403], [5.656, 1.282, 15.294], [10.59, 0.852, 24.406], [4.428, 10.255, 19.186], [6.778, 0.856, 22.888], [4.074, 7.593, 20.244], [5.663, 2.605, 22.595], [6.773, 7.856, 22.886], [9.162, 4.002, 20.222], [6.566, 6.128, 16.687], [6.723, 0.193, 16.66], [2.418, 4.008, 15.96], [0.371, 7.853, 14.044], [1.346, 8.496, 16.196], [0.295, 2.467, 19.372], [7.604, 2.289, 18.339], [0.368, 5.823, 15.287], [2.254, 1.736, 12.347], [3.841, 7.872, 14.815], [5.045, 6.502, 17.871], [1.725, 0.963, 16.351], [5.357, 5.414, 15.561], [3.146, 6.322, 16.3], [0.913, 3.876, 13.684], [6.281, 8.038, 15.906], [7.881, 4.588, 16.44], [5.392, 10.056, 14.463], [3.013, 2.342, 16.504], [8.718, 2.581, 16.406], [9.58, 9.567, 15.551], [4.205, 4.832, 20.064], [0.503, 10.038, 16.839], [9.674, 1.072, 17.134]]}, "run_times": ["melt and quench of 2 cells with the learned potential PET-MAD, 64 runs (168 atoms): 2,310 to 6,753 s each on 4 vCPUs (AMD EPYC, Intel Xeon).", "r²SCAN relaxation, 128 runs (168 atoms): 128 to 709 s each on 16 vCPUs (AMD EPYC, Intel Xeon).", "HSE06 single point, 4 runs (168 atoms): 451 to 754 s each on 16 vCPUs (AMD EPYC)."]}